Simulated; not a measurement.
{"formula": "CeRu4P12", "space_group": "Im-3", "property": "relaxed structure and ground state", "method": {"name": "PBEsol", "program": "VASP 6.6.1", "in_general": "The crystal is relaxed with density functional theory in VASP, a plane-wave PAW code, using PBEsol, a GGA functional, with spin. DFT starts from a learned potential's guess (PET-MAD or PET-OMat) where that lies near the starting structure, and from the starting structure too where the guess goes far. A few collinear magnetic orders are tried wherever a moment survives, and the relaxation keeps the starting symmetry unless such an order lowers it. All this is at 0 K, for perfectly ordered crystals, without zero-point energy, spin–orbit coupling, a Hubbard U or long-range dispersion forces. VASP gives the energies, forces and stresses, and our own optimiser moves the atoms and the cell, with the stress corrected for the finite cutoff."}, "notes": ["Ce's 4f electrons are in the valence. Functionals often place such levels poorly, and we haven't tested PBEsol on them."], "values": {"volume_Å3_per_atom": 15.1, "density_g_per_cm3": 5.92, "formation_energy_eV_per_atom": -0.774, "band_gap_eV": 0.15, "least_direct_gap_eV": 0.17, "magnetic_order": "none"}, "structure": {"cell": {"a": 8.008}, "sites": [["Ce", "2a", 0, 0, 0], ["Ru", "8c", 0.25, 0.25, 0.25], ["P", "24g", 0, 0.1448, 0.3555]], "relaxed_in": "PBEsol", "starting_structure": "a calculated one from the Materials Project", "before_relaxation": {"space_group": "Im-3", "cell": {"a": 8.055}, "sites": [["Ce", "2a", 0, 0, 0], ["Ru", "8c", 0.25, 0.25, 0.25], ["P", "24g", 0, 0.1433, 0.3565]]}}, "notes_on_the_results": {"notes": ["Relaxed CeRu₄P₁₂: space group Im-3, 17 atoms in the primitive cell, 15.10 Å³ per atom, 5.92 g/cm³", "Neighbours: Ce has 12 P at 3.07 Å and 8 Ru at 3.47 Å [distorted CeP₁₂ icosahedron]. Ru has 6 P at 2.33 Å and 2 Ce at 3.47 Å [RuP₆ octahedron, angles 82 to 98°]. P has 2 P at 2.31 and 2.32 Å, 2 Ru at 2.33 Å and 1 Ce at 3.07 Å.", "Formation energy: −0.774 eV per atom, from fcc Ce (space group Fm-3m), hcp Ru (space group P6_3/mmc) and black P (space group Cmce; measured enthalpies usually start from red P or else from white P, which lies higher).", "Magnetism: no moments survive from a start with parallel spins.", "Band gap (PBEsol): 0.15 eV, indirect, from Γ to a point near k = (0.41, 0, 0.27). The least direct gap is 0.17 eV, at Γ. Here k is in the reciprocal axes of the conventional cell."]}, "run_times": {"this_calculation": ["VASP, PBEsol single point, 3 runs (17 atoms): from 70 s (128 k-points) to 5.8 min (3×3×3 k-mesh, spin-polarised, light settings) on 32 vCPUs, summing to 8.2 min.", "The learned potential PET-OMat, finite-difference Hessian to precondition DFT's relaxation (17 atoms): 10 s on 4 vCPUs (AMD EPYC).", "VASP, PBEsol relaxation (17 atoms, 32 k-points, 3 steps): 74 s on 32 vCPUs (Intel Xeon).", "VASP, PBEsol single point with band energies (17 atoms, 5×5×5 k-mesh, bands at 46 k-points): 1.8 min on 32 vCPUs (Intel Xeon).", "Together these used 6.0 vCPU-hours."]}}